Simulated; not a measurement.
{"formula": "SrRuTeO6", "space_group": "P312", "property": "band gap", "method": {"name": "HSE06, without phonons or spin–orbit coupling", "program": "dft", "known_error": "In our one test on a magnet of a 4d or 5d metal HSE06's gap was about 2 eV wider than the measured one, and in 44 magnetic insulators of 3d metals it missed by 0.7 eV on average."}, "notes": ["Whether the gap is direct is judged in the zone of the magnetic cell, which is twice as large as the crystal's primitive cell and folds its bands.", "Spin–orbit coupling, which is left out, may change this gap.", "The remaining notes are on the crystal's structure and ground state.", "The magnetic orders were compared without spin–orbit coupling, which is strong on Ru, and can change which is lowest.", "r²SCAN can choose the wrong magnetic order, or give one to a crystal that really has none."], "caution": "Some of these results are doubtful; see the notes after them.", "values": {"band_gap_eV": 1.98, "gap_type": "indirect, but nearly direct", "least_direct_gap_eV": 2.0, "band_gap_with_spin_orbit_eV": null}, "structure": {"cell": {"a": 5.241, "c": 5.361}, "sites": [["Sr", "1a", 0, 0, 0], ["Ru", "1d", "1/3", "2/3", 0.5], ["Te", "1f", "2/3", "1/3", 0.5], ["O", "6l", 0.3829, 0.0069, 0.7036]], "relaxed_in": "r²SCAN", "starting_structure": "a calculated one from the Alexandria database"}, "ground_state": {"method": "r²SCAN", "program": "dft", "energy_above_hull_meV_per_atom": 0, "band_gap_eV": 0.51, "band_gap_with_spin_orbit_eV": 0.45, "magnetic_order": "antiferromagnetic", "kind_of_order_is_decided_in_this_method": false}, "notes_on_the_results": {"notes": ["HSE06 can hold up moments and open a false gap in a compound of a 4d or 5d metal that is really a metal, as many ruthenates and molybdates are.", "HSE06 with spin–orbit coupling isn't set up here for magnets. The change that the coupling makes in r²SCAN would leave a gap of 1.91 eV, but what it does to this partly filled shell there needn't hold in HSE06.", "The remaining notes are on the crystal's structure and ground state.", "The magnetic order is undecided, since the lowest states are too close to rank with confidence.", "The gap depends on the order: in r²SCAN and on the same k-points, another state, with a net moment of 2.0 μB per formula unit, has a gap that is 0.10 eV narrower."]}, "run_times": {"this_property": ["HSE06 single point with band energies (18 atoms, 32 k-points, bands at 3 k-points, spin-polarised): 85 s on 16 vCPUs (AMD EPYC)."]}}